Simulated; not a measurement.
{"property": "hyperfine couplings of a paramagnetic defect, as ESR and ENDOR would see them", "host": "wurtzite GaN", "formula": "GaN", "defect": "In on a site of Ga next to Mn on a site of Ga", "symbol": "In_Ga–Mn_Ga", "charge": 2, "spin_S": "1", "method": "Every coupling is calculated by DFT, and not measured, in the plane-wave PAW program VASP 6.6.1 (a patched build), with the tensors as in Szász, Hornos, Marsman and Gali (Phys. Rev. B 88, 075202). Each is under its method's name: the screened hybrid HSE06; DD-PBE0, an unscreened hybrid with a share of 1/ε∞ = 0.184 of exact exchange (with ε∞ from r²SCAN in our DFT code); the meta-GGA r²SCAN; or the GGA PBEsol. With less exact exchange a trapped carrier tends to spread further. The cell has 156 sites, on r²SCAN's lattice from our DFT code, with the Γ point alone, a cutoff of 405 eV and the PAW files Ga_d_GW, In_d, Mn_pv and N. The starting structure and the spin came from an earlier search over sites, shapes and spins, in r²SCAN and HSE06 in our DFT code. HSE06 relaxed it at that spin, aiming at forces under 0.05 eV/Å. Each method was then made self-consistent at that one structure and spin, from HSE06's orbitals. To show the one k-point's error, which is probably smaller in the hybrids, PBEsol was also run on a 2×2×2 Monkhorst–Pack mesh. The contact term includes VASP's perturbative term for the core's polarisation at Mn and N, which VASP finds with a GGA's potential in every method. It leaves out the frozen core's polarisation at Ga and In. No zero-field splitting is given, since this method can't give one for spins on heavier atoms or on separate anions. The calculation is scalar-relativistic, with no spin–orbit coupling, and so has no g shift and no orbital term. It has no vibrations either. Nuclear spins, moments and abundances are from EasySpin's table, after Stone (IAEA INDC(NDS)-0658 and 0650).", "lab_check": "For transition-metal guests' own nuclei, the method missed its check against 28 measured couplings: HSE06's median error in a coupling's size was 39%, with 8 within 30%. DD-PBE0's was 39%, r²SCAN's 51% and PBEsol's 48%. Even the 16 d³ and d⁵ ions of V to Fe, which have little orbital moment, were all too small in size in HSE06, by 30 to 57%. The 5 d⁷ and d⁸ ions of Co, Ni and Cu, whose orbital term is left out, were all too large, by 15 to 216%. For nuclei other than transition-metal guests' own, the method passed its check against 73 measured couplings of 45 centres: HSE06's median error in a coupling's size was 7%, with 65 within 30%. DD-PBE0's was 7%, r²SCAN's 10% and PBEsol's 19%. HSE06's median error in 16 measured quadrupole couplings' sizes was 8%, and 58 of 71 centres had the point group of their source's model. Signs weren't checked, and many of the measured values were read from abstracts or from others' tables. Another 8 measured centres have no finished calculation.", "known_error": "In tests in HSE06 on a few centres, the largest coupling of the atom with the most spin changed by up to 7% in a cell twice as large (5 centres, in SiC, AlN, Si₃N₄ and HfO₂), by up to 3% with a higher cutoff and finer grids (9 centres), and by under 1% when relaxed further (10). In the first two of those tests, weaker couplings changed by up to 11% and 6%. All of those were at the Γ point. For five more centres in smaller cells of InGaZnO₄, In₂O₃ and ZnO, three of them at a mean-value point, the higher cutoff and finer grids changed none by over 4%. In narrower gaps the spin reaches further, and the errors are larger: for Se⁺ in Si, in PBEsol, 512 sites on a mesh changed the nearest Si's coupling by about 20%, and a weaker one by over a factor of two. Each PAW file was tested on a few small radicals or free ions, against all-electron X2C in PySCF in the same functional, with the coupling's operator by our own code. Each isotope below has VASP's error in a for the worst test with s-like spin, and for the worst with pure p or d spin, whose a comes from polarisation alone, where there was such a test. Those errors are percentages of the all-electron HSE06 value, and a positive one lies on the side away from zero. With p or d spin, much of r²SCAN's and PBEsol's difference from HSE06 in a is this error in the core's treatment, so b and the atoms' spins compare the functionals more fairly. The field gradients weren't tested in that way. Quadrupole couplings of B, Zn, Ga, Ge and In may be somewhat off. Searching 61 defects again, with three times the random moves, found a lower state at 7 of their 183 stable charges (4%).", "definitions": "Couplings are for H = S·A·I, with the state's whole spin S, and include the sign of the isotope's magnetic moment. The isotropic part a is the contact term. The axial part b is half of the dipolar principal value of largest size, so an axial tensor has a + 2b along its axis and a − b across it. At g = 2, 28.0 MHz splits a line by 1 mT. Vzz is the electric field gradient's principal value of largest size, and η is |Vxx − Vyy|/|Vzz|. In the methods other than HSE06, b and Vzz are from the principal values whose axes lie nearest to HSE06's. An atom's spin is the net spin, in electrons, of all the space that is nearer to it than to any other atom, so a vacancy's is shared among its neighbours. The parts by angular momentum are those within its PAW sphere, which misses much of a diffuse orbital and can take in some of a neighbour's. Places are in Å from the defect's middle. They and the axes are in the Cartesian frame of the primitive cell below. A small v is a vacancy.", "notes": ["Spin lies in the d shell of Mn. Except in high-spin d⁵ and octahedral d³, the missing orbital term can change its couplings by up to a factor of three, or even their sign."], "structure_in_HSE06": {"in_words": "One In lies on a 4-fold site of Ga, with 4 N at 2.08 to 2.18 Å. One Mn lies on a 4-fold site of Ga, with 4 N at 1.78 to 1.82 Å. Those two atoms are 3.25 Å apart.", "atoms_as_element_x_y_z_spin": ["In -0.80 -1.41 0.01 0.01", "Mn 0.80 1.41 -0.01 2.22", "N -0.69 0.67 -0.64 -0.07", "N 0.80 3.11 -0.59 -0.08", "N 2.27 0.52 -0.59 -0.08", "N 0.78 1.38 1.81 -0.06", "N -2.52 -2.36 -0.69 0.00", "N 0.91 -2.38 -0.69 0.00", "N -0.81 -1.38 2.10 0.00"]}, "spin_on_all_atoms_by_element": {"HSE06": {"Ga": 0.1, "In": 0.01, "Mn": 2.22, "N": -0.33}, "DD-PBE0": {"Ga": 0.1, "In": 0.01, "Mn": 2.08, "N": -0.18}, "r²SCAN": {"Ga": 0.11, "In": 0.01, "Mn": 1.97, "N": -0.09}, "PBEsol": {"Ga": 0.12, "In": 0.01, "Mn": 1.77, "N": 0.1}, "PBEsol on the mesh": {"Ga": 0.12, "In": 0.01, "Mn": 1.75, "N": 0.12}}, "isotopes": {"⁵⁵Mn": {"I": "5/2", "γ/2π_MHz/T": 10.529, "Q_barn": 0.33, "natural_abundance_percent": 100.0, "tests_on_radicals": {"with pure d spin": {"all_electron_a_in_HSE06_MHz": -291, "VASP's_error_percent": {"HSE06": -9, "r²SCAN": 13, "PBEsol": 0}}}}, "¹¹⁵In": {"I": "9/2", "γ/2π_MHz/T": 9.386, "Q_barn": 0.77, "natural_abundance_percent": 95.71, "tests_on_radicals": {"with s-like spin": {"all_electron_a_in_HSE06_MHz": 3007, "VASP's_error_percent": {"HSE06": -3, "r²SCAN": 0, "PBEsol": 1}}, "with pure p spin": {"all_electron_a_in_HSE06_MHz": -489, "VASP's_error_percent": {"HSE06": -3, "r²SCAN": 2, "PBEsol": -2}}, "VASP's_error_in_b_in_HSE06_percent": 0}}, "⁶⁹Ga": {"I": "3/2", "γ/2π_MHz/T": 10.248, "Q_barn": 0.171, "natural_abundance_percent": 60.108, "tests_on_radicals": {"with s-like spin": {"all_electron_a_in_HSE06_MHz": 1783, "VASP's_error_percent": {"HSE06": -1, "r²SCAN": -3, "PBEsol": 0}}, "with pure p spin": {"all_electron_a_in_HSE06_MHz": -310, "VASP's_error_percent": {"HSE06": 22, "r²SCAN": 31, "PBEsol": 5}}, "VASP's_error_in_b_in_HSE06_percent": -2}}, "¹⁴N": {"I": "1", "γ/2π_MHz/T": 3.078, "Q_barn": 0.02044, "natural_abundance_percent": 99.632, "tests_on_radicals": {"with s-like spin": {"all_electron_a_in_HSE06_MHz": 127, "VASP's_error_percent": {"HSE06": 2, "r²SCAN": 13, "PBEsol": 5}}, "with pure p spin": {"all_electron_a_in_HSE06_MHz": 26.2, "VASP's_error_percent": {"HSE06": 6, "r²SCAN": 67, "PBEsol": 22}}, "VASP's_error_in_b_in_HSE06_percent": 3}}}, "about_the_shells": "No symmetry was imposed on the runs. The approximate point group has those of the crystal's operations that keep the nearby atoms within 0.07 Å (0.2 Å in a flexible network, if its bonds match), and the main spins and their couplings within 15%, in HSE06 or on a mesh if one was run. Spins and tensors are averaged over it, since the supercell and its k-point often have less symmetry than the defect. Where they split like nuclei by more than that, the group found is too low. A shell is the nuclei of one element that lie about as far from the defect's middle and whose principal values match within about 5% of the largest, by symmetry or by chance. Its values are their mean, and its place, neighbours and axis are those of one of them. Only the defect's own atoms, those with the most spin and the most strongly coupled are given, and none that lies nearly as close to the defect's image in the next cell. The values are for one frozen structure, whose spin can be gathered on fewer atoms than ESR finds. A real centre that hops or tunnels between like distortions shows their average, and one on another of the host's sites may differ.", "approximate_point_group": "C1", "shells": [{"nucleus": "⁵⁵Mn", "count": 1, "role": "the defect's own and the one with the most spin in HSE06", "place_Å": "0.80 1.41 -0.01", "neighbours": "4 N at 1.78 to 1.82 Å", "spin_on_each_atom": {"HSE06": 2.224, "DD-PBE0": 2.077, "r²SCAN": 1.969, "PBEsol": 1.766, "PBEsol on the mesh": 1.749}, "spin_in_its_sphere_in_HSE06": {"s": 0.016, "p": -0.009, "d": 2.189}, "isotropic_a_MHz": {"HSE06": -70.9, "DD-PBE0": -77.7, "r²SCAN": -57.2, "PBEsol": -83.6, "PBEsol on the mesh": -82.7}, "core's_part_of_a_in_HSE06_MHz": -274, "axial_b_MHz": {"HSE06": 2.12, "DD-PBE0": 2.16, "r²SCAN": 2.05, "PBEsol": 2.33, "PBEsol on the mesh": 2.22}, "principal_values_in_HSE06_MHz": [-75.1, -71.0, -66.7], "quadrupole_coupling_eQVzz/h_MHz": {"HSE06": -9.89, "DD-PBE0": -9.84, "r²SCAN": -9.78, "PBEsol": -9.21, "PBEsol on the mesh": -9.43}, "η_in_HSE06": 0.34}, {"nucleus": "¹¹⁵In", "count": 1, "role": "the defect's own", "place_Å": "-0.80 -1.41 0.01", "from_the_nearest_atom_with_the_most_spin_Å": 3.25, "neighbours": "4 N at 2.08 to 2.18 Å", "spin_on_each_atom": {"HSE06": 0.008, "DD-PBE0": 0.009, "r²SCAN": 0.009, "PBEsol": 0.011, "PBEsol on the mesh": 0.01}, "spin_in_its_sphere_in_HSE06": {"s": 0.004, "p": 0.007}, "isotropic_a_MHz": {"HSE06": 45.7, "DD-PBE0": 42.1, "r²SCAN": 45.1, "PBEsol": 44.4, "PBEsol on the mesh": 44.2}, "axial_b_MHz": {"HSE06": 3.1, "DD-PBE0": 3.41, "r²SCAN": 3.59, "PBEsol": 4.35, "PBEsol on the mesh": 4.37}, "principal_values_in_HSE06_MHz": [51.9, 42.7, 42.4], "axis_of_b_in_HSE06": "0.07 0.94 -0.33", "quadrupole_coupling_eQVzz/h_MHz": {"HSE06": 220, "DD-PBE0": 218, "r²SCAN": 207, "PBEsol": 209, "PBEsol on the mesh": 208}, "η_in_HSE06": 0.19}, {"nucleus": "⁶⁹Ga", "count": 1, "place_Å": "-0.85 4.14 0.03", "from_the_nearest_atom_with_the_most_spin_Å": 3.19, "neighbours": "4 N at 1.92 to 2.04 Å", "spin_on_each_atom": {"HSE06": 0.008, "DD-PBE0": 0.008, "r²SCAN": 0.009, "PBEsol": 0.01, "PBEsol on the mesh": 0.009}, "spin_in_its_sphere_in_HSE06": {"s": 0.003, "p": 0.006, "d": -0.001}, "isotropic_a_MHz": {"HSE06": 27.4, "DD-PBE0": 25.3, "r²SCAN": 27.6, "PBEsol": 25.4, "PBEsol on the mesh": 23.8}, "axial_b_MHz": {"HSE06": 1.71, "DD-PBE0": 1.87, "r²SCAN": 2.03, "PBEsol": 2.32, "PBEsol on the mesh": 2.32}, "principal_values_in_HSE06_MHz": [30.8, 25.8, 25.6], "axis_of_b_in_HSE06": "0.75 -0.60 -0.28", "quadrupole_coupling_eQVzz/h_MHz": {"HSE06": 29.3, "DD-PBE0": 29.0, "r²SCAN": 27.9, "PBEsol": 27.6, "PBEsol on the mesh": 27.6}, "η_in_HSE06": 0.08}, {"nucleus": "⁶⁹Ga", "count": 2, "place_Å": "-0.79 0.49 -2.67", "from_the_nearest_atom_with_the_most_spin_Å": 3.24, "neighbours": "4 N at 1.92 to 2.04 Å", "spin_on_each_atom": {"HSE06": 0.008, "DD-PBE0": 0.009, "r²SCAN": 0.009, "PBEsol": 0.01, "PBEsol on the mesh": 0.01}, "spin_in_its_sphere_in_HSE06": {"s": 0.003, "p": 0.006}, "isotropic_a_MHz": {"HSE06": 26.1, "DD-PBE0": 24.5, "r²SCAN": 27.0, "PBEsol": 25.6, "PBEsol on the mesh": 24.8}, "axial_b_MHz": {"HSE06": 1.83, "DD-PBE0": 2.01, "r²SCAN": 2.2, "PBEsol": 2.53, "PBEsol on the mesh": 2.52}, "principal_values_in_HSE06_MHz": [29.8, 24.4, 24.2], "axis_of_b_in_HSE06": "0.20 0.15 0.97", "quadrupole_coupling_eQVzz/h_MHz": {"HSE06": 33.1, "DD-PBE0": 32.9, "r²SCAN": 31.8, "PBEsol": 31.3, "PBEsol on the mesh": 31.4}, "η_in_HSE06": 0.11}, {"nucleus": "⁶⁹Ga", "count": 1, "place_Å": "0.79 3.20 -2.64", "from_the_nearest_atom_with_the_most_spin_Å": 3.19, "neighbours": "4 N at 1.92 to 2.05 Å", "spin_on_each_atom": {"HSE06": 0.008, "DD-PBE0": 0.008, "r²SCAN": 0.009, "PBEsol": 0.01, "PBEsol on the mesh": 0.01}, "spin_in_its_sphere_in_HSE06": {"s": 0.003, "p": 0.006}, "isotropic_a_MHz": {"HSE06": 25.9, "DD-PBE0": 24.4, "r²SCAN": 26.8, "PBEsol": 25.6, "PBEsol on the mesh": 25.1}, "axial_b_MHz": {"HSE06": 1.93, "DD-PBE0": 2.08, "r²SCAN": 2.25, "PBEsol": 2.54, "PBEsol on the mesh": 2.58}, "principal_values_in_HSE06_MHz": [29.8, 24.0, 23.9], "axis_of_b_in_HSE06": "0.00 -0.23 0.97", "quadrupole_coupling_eQVzz/h_MHz": {"HSE06": 32.5, "DD-PBE0": 32.2, "r²SCAN": 31.1, "PBEsol": 30.7, "PBEsol on the mesh": 30.7}, "η_in_HSE06": 0.09}, {"nucleus": "⁶⁹Ga", "count": 1, "place_Å": "2.37 0.46 -2.64", "from_the_nearest_atom_with_the_most_spin_Å": 3.21, "neighbours": "4 N at 1.92 to 2.05 Å", "spin_on_each_atom": {"HSE06": 0.008, "DD-PBE0": 0.008, "r²SCAN": 0.009, "PBEsol": 0.01, "PBEsol on the mesh": 0.01}, "spin_in_its_sphere_in_HSE06": {"s": 0.003, "p": 0.006, "d": -0.001}, "isotropic_a_MHz": {"HSE06": 25.3, "DD-PBE0": 23.9, "r²SCAN": 26.4, "PBEsol": 25.3, "PBEsol on the mesh": 25.1}, "axial_b_MHz": {"HSE06": 1.87, "DD-PBE0": 2.02, "r²SCAN": 2.19, "PBEsol": 2.49, "PBEsol on the mesh": 2.48}, "principal_values_in_HSE06_MHz": [29.1, 23.5, 23.4], "axis_of_b_in_HSE06": "-0.21 0.12 0.97", "quadrupole_coupling_eQVzz/h_MHz": {"HSE06": 31.7, "DD-PBE0": 31.5, "r²SCAN": 30.4, "PBEsol": 29.9, "PBEsol on the mesh": 30.0}, "η_in_HSE06": 0.03}, {"nucleus": "⁶⁹Ga", "count": 1, "place_Å": "2.43 4.15 0.03", "from_the_nearest_atom_with_the_most_spin_Å": 3.19, "neighbours": "4 N at 1.92 to 2.03 Å", "spin_on_each_atom": {"HSE06": 0.008, "DD-PBE0": 0.008, "r²SCAN": 0.009, "PBEsol": 0.009, "PBEsol on the mesh": 0.009}, "spin_in_its_sphere_in_HSE06": {"s": 0.003, "p": 0.006, "d": -0.001}, "isotropic_a_MHz": {"HSE06": 25.2, "DD-PBE0": 23.5, "r²SCAN": 26.1, "PBEsol": 24.3, "PBEsol on the mesh": 23.7}, "axial_b_MHz": {"HSE06": 1.75, "DD-PBE0": 1.91, "r²SCAN": 2.07, "PBEsol": 2.37, "PBEsol on the mesh": 2.35}, "principal_values_in_HSE06_MHz": [28.7, 23.6, 23.3], "axis_of_b_in_HSE06": "0.75 0.60 0.27", "quadrupole_coupling_eQVzz/h_MHz": {"HSE06": 27.9, "DD-PBE0": 27.7, "r²SCAN": 26.6, "PBEsol": 26.3, "PBEsol on the mesh": 26.3}, "η_in_HSE06": 0.1}, {"nucleus": "¹⁴N", "count": 2, "place_Å": "0.78 1.38 1.81", "from_the_nearest_atom_with_the_most_spin_Å": 1.82, "neighbours": "1 Mn at 1.82 Å and 3 Ga at 2.04 Å", "spin_on_each_atom": {"HSE06": -0.069, "DD-PBE0": -0.039, "r²SCAN": -0.015, "PBEsol": 0.019, "PBEsol on the mesh": 0.019}, "spin_in_its_sphere_in_HSE06": {"s": -0.004, "p": -0.062}, "isotropic_a_MHz": {"HSE06": -3.29, "DD-PBE0": -2.41, "r²SCAN": -1.21, "PBEsol": -1.32, "PBEsol on the mesh": -1.37}, "core's_part_of_a_in_HSE06_MHz": 2.18, "axial_b_MHz": {"HSE06": -2.5, "DD-PBE0": -2.05, "r²SCAN": -1.64, "PBEsol": -1.28, "PBEsol on the mesh": -1.32}, "principal_values_in_HSE06_MHz": [-8.28, -0.97, -0.6], "axis_of_b_in_HSE06": "0.01 0.00 1.00", "quadrupole_coupling_eQVzz/h_MHz": {"HSE06": 1.33, "DD-PBE0": 1.18, "r²SCAN": 0.99, "PBEsol": 0.68, "PBEsol on the mesh": 0.7}, "η_in_HSE06": 0.05}], "agreement_between_methods": {"about": "Each is against HSE06. The overlap is 1 − Σ|s − s′|/Σ(|s| + |s′|) over all atoms, and is 1 where their spins are the same. The counts and the mean are over the shells above that have a principal value of 5 MHz or more in HSE06, and the mean is of the changes' sizes, in the principal value whose axis lies nearest to that of HSE06's largest.", "DD-PBE0": {"overlap_of_the_atoms'_spins": 0.94, "shells_with_the_same_sign_of_a": "8 of 8", "same_strongest_shell": true, "mean_change_in_the_largest_principal_value_percent": 7}, "r²SCAN": {"overlap_of_the_atoms'_spins": 0.9, "shells_with_the_same_sign_of_a": "8 of 8", "same_strongest_shell": true, "mean_change_in_the_largest_principal_value_percent": 11}, "PBEsol": {"overlap_of_the_atoms'_spins": 0.81, "shells_with_the_same_sign_of_a": "8 of 8", "same_strongest_shell": true, "mean_change_in_the_largest_principal_value_percent": 11}}, "host_crystal": {"space_group": "P6_3mc", "primitive_cell_Å": ["3.1839 0.0000 0.0000", "-1.5920 2.7574 0.0000", "0.0000 0.0000 5.1846"], "supercell_matrix": [[3, -1, 1], [-2, -3, 2], [1, -2, -2]], "nearest_image_Å": 12.6}, "run_times": ["a rough start in PBEsol or PBEsol+U, an HSE06 relaxation, and the couplings in HSE06 and then in the three other methods, and in PBEsol on a mesh, in VASP (156 atoms): 9,937 s on 32 vCPUs (AMD EPYC)."]}